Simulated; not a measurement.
{"formula": "ZrNF", "space_group": "P2_1/c", "property": "quasiparticle band gap", "method": {"name": "G₀W₀ from r²SCAN, without phonons or spin–orbit coupling, but for the values that name the coupling", "program": "dft", "known_error": "We have no test on such halides, and in our tests on 47 oxides of early transition metals G₀W₀ from r²SCAN was 0.3 eV wider than the measured band gaps on average, and 1.2 above the edges of absorption."}, "notes": ["For the gap with spin–orbit coupling, each band edge is moved as the coupling moves it in r²SCAN.", "Excitons absorb light below this gap: in our calculations on halides by 0.1 eV in a network with a narrow gap, as in PbI₂, and by 0.5 to 2.3 eV where the gap is wide or the complexes are separate, as in NaCl, LiF and Cs₂TiBr₆.", "The DFT code gives the quasiparticle levels, and our own scripts extrapolate them in plane waves and k-points and interpolate them onto a denser mesh of k-points.", "Coordinates of k are in the reciprocal axes of the conventional cell."], "structure": {"cell": {"a": 5.376, "b": 5.323, "c": 5.395, "beta": 99.98}, "sites": [["Zr", "4e", 0.1796, 0.0214, 0.2848], ["N", "4e", 0.0374, 0.7473, 0.5092], ["F", "4e", 0.4508, 0.1708, 0.6591]], "relaxed_in": "r²SCAN", "starting_structure": "a calculated one from the Materials Project"}, "values": {"band_gap_eV": 3.53, "gap_type": "indirect", "valence_top_at": "near k = (0, 0.43, 0)", "conduction_bottom_at": "Γ", "least_direct_gap_eV": 3.99, "least_direct_gap_at": "Γ", "numerical_error_eV": 0.07, "quasiparticle_weight_at_valence_top": 0.77, "quasiparticle_weight_at_conduction_bottom": 0.8, "gap_between_the_same_states_in_r²SCAN_eV": 2.57, "gap_between_the_same_states_with_bare_exchange_eV": 10.7, "band_gap_with_spin_orbit_eV": 3.53, "least_direct_gap_with_spin_orbit_eV": 3.99}, "ground_state": {"method": "r²SCAN", "program": "dft", "energy_above_hull_meV_per_atom": 0, "band_gap_eV": 2.57, "magnetic_order": "none"}, "notes_on_the_results": {"notes": ["On 48 k-points, with the screening and the empty bands cut off at 100 eV, G₀W₀'s gap is an unconverged 3.24 eV. Extrapolating the mesh, from 16 and 48 points, changes that by −0.03 eV. Extrapolating the basis, by runs with harder PAW files and cutoffs of up to 260 eV on a coarser mesh, and by a remainder that is fitted to higher cutoffs in small cells, changes it by +0.32 eV. An edge lies between the mesh's points, where the correction is interpolated. The numerical error is about ±0.07 eV, mostly from the basis.", "Spin–orbit coupling changes r²SCAN's gap by under 0.02 eV."]}, "run_times": {"this_property": ["G₀W₀@r²SCAN quasiparticle energies with their ground state, 5 runs (12 atoms): from 11 s (4 k-points, 393 bands, 100 eV screening cutoff) to 76 s (4 k-points, 1,495 bands, 260 eV screening cutoff) on 4 vCPUs, summing to 2.7 min.", "G₀W₀@r²SCAN quasiparticle energies with their ground state (12 atoms, 48 k-points, 393 bands, 100 eV screening cutoff): 35 s on 16 vCPUs (Intel Xeon).", "r²SCAN single point with band energies, 2 runs (12 atoms, 72 k-points): 8 s (bands at 15 k-points) and 8 s (bands at 1 k-point) on 4 vCPUs.", "r²SCAN+SOC single point with band energies (12 atoms, 72 k-points, with a search for the band edges over many further k-points): 27 s on 4 vCPUs (Intel Xeon 6975P-C).", "Together these used 23 vCPU-minutes."]}}